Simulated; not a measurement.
{"formula": "KFeTaS3", "space_group": "P2_1/m", "property": "magnetic ground state among collinear orders", "method": {"name": "r²SCAN", "program": "dft", "known_error": "On metals of V to Ni other than oxides and halides in our tests, it told rightly whether a magnet has a net moment or is an antiferromagnet in 82 of 96, made strong magnets' net moments 14% too large on average, and gave moments to 13 of 22 that have no magnetic order. Its competing phases and elements may have used any of our builds. Put on one zero, their energies agreed within 0.13 meV per atom in nine of ten, but about one magnetic run in fifty ended in another state."}, "notes": ["The moments are spins alone, and a site's is that within a sphere whose radius is about 0.4 of its atom's shortest bond.", "A label such as S3 counts that element's sites, in the structure's order.", "The values with spin–orbit coupling rest on a further run, with no atom moved and the spins started along c. All the others leave it out.", "Plain r²SCAN's moments in the antiferromagnetic metals that we tested were about right where the measured ones are large, but 1 to 2 μB too high where those are about 2 μB or less. Plain r²SCAN also gives moments, small or large, to many metals that have no magnetic order.", "r²SCAN puts the magnetic metals Cr, Fe and Co too low in energy beside many of their compounds, so this crystal's energy above the hull may be too high."], "caution": "Some of these results are doubtful; see the notes after them.", "structure": {"cell": {"a": 8.318, "b": 3.522, "c": 9.299, "beta": 115.03}, "sites": [["K", "2e", 0.2432, 0.25, 0.2582], ["Fe", "2e", 0.085, 0.25, 0.6057], ["Ta", "2e", 0.7014, 0.25, 0.1759], ["S", "2e", 0.1091, 0.25, 0.8592], ["S", "2e", 0.5345, 0.25, 0.8682], ["S", "2e", 0.7688, 0.25, 0.4586]], "relaxed_in": "r²SCAN", "starting_structure": "a calculated one from the Alexandria database"}, "values": {"magnetic_order": "antiferromagnetic", "kind_of_order_is_decided_in_this_method": false, "net_moment_μB_per_formula_unit": 0.0, "site_moments_μB": {"Fe": [2.61, -2.61], "Ta": [0.38, -0.38], "S3": [0.06, -0.06]}, "with_spin_orbit": {"sizes_of_spin_moments_μB": {"Fe": 2.61, "Ta": 0.38}}, "without_it_on_the_same_k_points": {"sizes_of_spin_moments_μB": {"Fe": 2.61, "Ta": 0.38}}, "list_of_orders": [{"order": "the ground state's order (spins opposed in none of the Fe–Fe pairs at 2.57 Å, none at 7.86 Å and all at 8.13 Å)", "energy_meV_per_magnetic_atom": 0.0}, {"order": "parallel spins on Fe with Ta opposed", "energy_meV_per_magnetic_atom": 0}, {"order": "spins opposed in none of the Fe–Fe pairs at 2.57 Å, all at 7.86 Å and all at 8.13 Å", "energy_meV_per_magnetic_atom": 0.7}, {"order": "spins opposed in none of the Fe–Fe pairs at 2.57 Å, all at 7.86 Å and none at 8.13 Å", "energy_meV_per_magnetic_atom": 1.2}, {"order": "spins opposed in all of the Fe–Fe pairs at 2.57 Å, all at 7.86 Å and none at 8.13 Å", "energy_meV_per_magnetic_atom": 219}]}, "ground_state": {"method": "r²SCAN", "program": "dft", "energy_above_hull_meV_per_atom": 17}, "notes_on_the_results": {"notes": ["By their coarse meshes of k-points, the list's energies can be several meV off.", "The magnetic order is undecided, since the lowest states are too close to rank with confidence. One of them has a net moment of 2.0 μB per formula unit, and the values are for another. Spins are parallel out to 7.86 Å, and opposed in all of the Fe–Fe pairs at 8.13 Å and in all at 8.22 Å. The spins form alternating (1 0 −1) layers, 7.4 Å apart.", "This is the lowest state found from 12 collinear starts. The list's distances and energies, per Fe, are from rougher runs with fewer k-points, on the structure relaxed from parallel spins. With the full k-points, and relaxed only where that promised a gain, this state lies 0.4 meV per Fe below the state whose large Fe spins are parallel. Relaxing this order promised next to no gain, so its structure is the one to which the parallel start relaxed. The list leaves out further states, from +130 up.", "The ground state's bands, in r²SCAN, touch or overlap only slightly, and that functional can close a real gap."]}}